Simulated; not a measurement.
{"formula": "CaZrRh", "space_group": "P4/nmm", "property": "Bader charges", "method": {"name": "r²SCAN, with Bader's analysis of the density", "program": "our DFT code", "known_error": "In our tests on over 100 crystals, our DFT code's and VASP's mean charges of an element differed by 0.01 e in the median, and by about 0.3 e at most, in perchlorates, where our DFT code's match a calculation with all the electrons."}, "notes": ["A Bader charge is not an oxidation state: in a salt it's usually smaller, and in an alloy it also counts how the atoms share the space.", "Our own script averages the atoms' charges, and gives any maximum of the density on a bond between two like atoms of a non-metal or metalloid to those atoms.", "Electrons between the atoms, as in an electride, count as an atom's unless the density has a maximum there."], "values": {"mean_charges_e": {"Ca": 1.3, "Zr": 1.23, "Rh": -2.53}, "mean_basin_volumes_Å3": {"Ca": 17.0, "Zr": 17.3, "Rh": 39.9}}, "structure": {"origin_choice": 2, "cell": {"a": 4.591, "c": 7.048}, "sites": [["Ca", "2c", 0.25, 0.25, 0.3705], ["Zr", "2a", 0.75, 0.25, 0], ["Rh", "2c", 0.25, 0.25, 0.8117]], "relaxed_in": "r²SCAN", "starting_structure": "a calculated one from the Alexandria database"}, "ground_state": {"method": "r²SCAN", "program": "our DFT code", "energy_above_hull_meV_per_atom": 67, "magnetic_order": "none"}, "run_times": {"this_property": ["Our DFT code, r²SCAN single point with Bader charges (6 atoms, 576 k-points): 19 s on 4 vCPUs (AMD EPYC)."]}}